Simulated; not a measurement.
{"formula": "CrOBr", "space_group": "Pmmn", "property": "electronic permittivity and Born charges", "method": {"name": "HSE06 perturbation theory, with the ions held, on the structure from r²SCAN+U+rVV10 (U = 1 eV on Cr), in its magnetic order", "program": "dft", "known_error": "In our tests of HSE06 on 15 magnetic insulators, beside four in which it gave no value or didn't finish, the electronic permittivity was typically 6% from the measured one, and no crystal's mean error was much over 10%, except in two compounds of Eu, whose values were 20 and 51% too high, but no tested crystal was made of layers or chains."}, "notes": ["The indices and the reflectance, at normal incidence, hold well below the gap and above the vibrations, and the polarisability is by Clausius and Mossotti's relation. A single permittivity is a mean over directions, and the single index and the reflectance follow from the mean electronic permittivity. The principal indices are listed lowest first, and the birefringence is their spread.", "Tensors have x along a and y in the plane of a and b, and a Born tensor is that of the atom at its site's listed position, with a row for each direction of the field.", "The structure's stability wasn't tested in HSE06.", "The remaining notes are on the crystal's structure and ground state.", "In our tests on oxides, the gap in r²SCAN with a U missed measured ones by 0.5 eV on average, and was about as often too wide as too narrow.", "r²SCAN+U+rVV10 can choose the wrong magnetic order, or give one to a crystal that really has none."], "caution": "The crystal's structure or ground state is in some doubt; see the notes after the results.", "values": {"electronic_permittivity": 4.53, "refractive_index": 2.13, "principal_refractive_indices": [2.022, 2.023, 2.327], "birefringence": 0.305, "reflectance_below_the_gap": 0.13, "electronic_polarisability_Å3_per_formula_unit": 6.74, "electronic_permittivity_tensor": [[5.41, 0, 0], [0, 4.09, 0], [0, 0, 4.09]], "born_charges_e": [{"site": "Cr", "mean": 3.01, "tensor": [[3.73, 0, 0], [0, 3.29, 0], [0, 0, 2.02]]}, {"site": "O", "mean": -2.25, "tensor": [[-2.4, 0, 0], [0, -3.13, 0], [0, 0, -1.22]]}, {"site": "Br", "mean": -0.76, "tensor": [[-1.33, 0, 0], [0, -0.15, 0], [0, 0, -0.8]]}]}, "structure": {"origin_choice": 2, "cell": {"a": 3.29, "b": 3.858, "c": 8.224}, "sites": [["Cr", "2a", 0.25, 0.25, 0.1003], ["O", "2b", 0.25, 0.75, 0.0486], ["Br", "2b", 0.25, 0.75, 0.6755]], "relaxed_in": "r²SCAN+U+rVV10 (U = 1 eV on Cr)", "starting_structure": "a measured one from the Crystallography Open Database"}, "ground_state": {"method": "r²SCAN+U+rVV10", "program": "dft", "energy_above_hull_meV_per_atom": 59, "magnetic_order": "ferromagnetic", "kind_of_order_is_decided_in_this_method": false}, "notes_on_the_results": {"notes": ["Light that passes straight through the layers has indices of 2.023 and 2.327, which differ by 0.304.", "The remaining notes are on the crystal's structure and ground state.", "The magnetic order is undecided, since the lowest states are too close to rank with confidence.", "The gap depends on the order: in r²SCAN+U+rVV10 and on the same k-points, another state, with opposed spins and no net moment, has a gap that is 0.16 eV wider."]}, "run_times": {"this_property": ["HSE06 single point (6 atoms, 48 k-points, spin-polarised): 13 s on 16 vCPUs (Intel Xeon).", "HSE06 DFPT permittivity and Born charges with their ground state (6 atoms, 48 k-points, further k-points of its own for the field's response, spin-polarised): 2.9 min on 16 vCPUs (Intel Xeon).", "Together these used 49 vCPU-minutes."]}}